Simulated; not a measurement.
{"formula": "Lu2(CN2)3", "space_group": "R-3c", "property": "dielectric response", "method": {"name": "r²SCAN perturbation theory, at 0 K", "program": "dft", "known_error": "In our tests against measurements, in r²SCAN, electronic permittivities of main-group and closed-shell compounds were typically 4% too high (65 crystals), and static ones under 20 were 4% off (85, mostly measured at room temperature)."}, "notes": ["The indices and the reflectance, at normal incidence, hold well below the gap and above the vibrations, and the polarisability is by Clausius and Mossotti's relation. A single permittivity is a mean over directions, and the single index and the reflectance follow from the mean electronic permittivity. The principal indices are listed lowest first, and the birefringence is their spread.", "Tensors have x along a and y in the plane of a and b, and a Born tensor is that of the atom at its site's listed position, with a row for each direction of the field.", "The listed frequencies are harmonic, at Γ and transverse, with each degenerate set given once. Stability away from Γ wasn't calculated.", "The remaining notes are on the crystal's structure and ground state.", "The gap in r²SCAN is typically 20 to 30% too narrow, by our tests."], "values": {"static_permittivity": 8.38, "electronic_permittivity": 3.63, "ionic_permittivity": 4.75, "refractive_index": 1.91, "principal_refractive_indices": [1.703, 1.703, 2.259], "birefringence": 0.556, "reflectance_below_the_gap": 0.097, "electronic_polarisability_Å3_per_formula_unit": 18.6, "static_permittivity_tensor": [[6.02, 0, 0], [0, 6.02, 0], [0, 0, 13.1]], "electronic_permittivity_tensor": [[2.9, 0, 0], [0, 2.9, 0], [0, 0, 5.1]], "born_charges_e": [{"site": "Lu", "mean": 4.11, "tensor": [[3.59, 0.11, 0], [-0.11, 3.59, 0], [0, 0, 5.14]]}, {"site": "C", "mean": 1.9, "tensor": [[0.06, 0, 0], [0, 0.78, -1.84], [0, -1.69, 4.86]]}, {"site": "N", "mean": -2.32, "tensor": [[-1.77, -0.21, 1.08], [-0.3, -1.05, -0.69], [0.99, -0.77, -4.14]]}], "infrared_active_frequencies_cm-1": [52, 115, 186, 219, 258, 265, 317, 342, 459, 641, 649, 679, 1357, 2073, 2089], "permittivity_that_each_adds": [0.0, 0.14, 0.54, 0.16, 0.71, 2.22, 0.21, 0.28, 0.0, 0.07, 0.0, 0.06, 0.0, 0.05, 0.3], "other_optical_frequencies_cm-1": [86, 91, 125, 128, 137, 161, 164, 177, 180, 187, 322, 333, 345, 358, 362, 393, 416, 641, 642, 680, 694, 706, 1362, 1367, 1374, 2069, 2273], "highest_polar_longitudinal_frequency_cm-1": 2268}, "measured": ["Measured: highest zone-centre phonon 2080 cm⁻¹ (infrared)."], "structure": {"cell": {"a": 6.269, "c": 29.46}, "sites": [["Lu", "12c", 0, 0, 0.1641], ["C", "18e", 0.2965, 0, 0.25], ["N", "36f", 0.0042, 0.4099, 0.9559]], "relaxed_in": "r²SCAN", "starting_structure": "a measured one from the Crystallography Open Database"}, "ground_state": {"method": "r²SCAN", "program": "dft", "energy_above_hull_meV_per_atom": 0, "magnetic_order": "none"}, "notes_on_the_results": {"notes": ["Of the 4.75 that the ions add to the mean permittivity, 2.22 comes from the vibration at 265 cm⁻¹ (kinetic energy 58% N, 23% Lu and 19% C), 0.71 from that at 258 cm⁻¹ (67% N and 24% C) and 0.54 from that at 186 cm⁻¹ (64% N, 25% C and 11% Lu). The lowest vibration that adds 0.1 or more is at 115 cm⁻¹ (73% N and 24% C), and adds 0.14. The polar vibrations' mean frequency, weighted by what each adds and taken over inverse squares, is 248 cm⁻¹.", "The lowest optical vibration's kinetic energy is 82% Lu and 18% N, and the highest one's 69% C and 31% N.", "The structure's symmetry forbids piezoelectricity."]}, "run_times": {"this_property": ["r²SCAN DFPT Γ-point phonons, permittivity and Born charges with their ground state (22 atoms, 32 k-points, further k-points of its own for the field's response): 33 s on 16 vCPUs (AMD EPYC)."]}}